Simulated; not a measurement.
{"formula": "RbGeBr3", "space_group": "R3m", "property": "spin–orbit splittings at the band edges", "method": {"name": "r²SCAN with spin–orbit coupling", "program": "dft", "known_error": "In our tests on 11 semiconductors with no atom heavier than tellurium, r²SCAN's split-off energies were typically 5% under the measured ones (in Carrier and Wei, arXiv:cond-mat/0403409), while its gaps are usually too narrow, and its spin splittings have had only one test against measurement (Sakano et al., arXiv:1205.3005)."}, "notes": ["The bands, and so the gap, were made self-consistent with spin–orbit coupling, with no atom moved.", "Coordinates of k are in the reciprocal axes of the conventional cell."], "caution": "The crystal's structure or ground state is in some doubt; see the notes after the results.", "values": {"r²SCAN_gap_without_the_coupling_eV": 0.96, "r²SCAN_gap_with_the_coupling_eV": 0.9, "valence_top_at": "zone-boundary point k = (0, 0, 1.5)", "conduction_bottom_at": "zone-boundary point k = (0, 0, 1.5)", "valence_spin_splitting_meV": 4, "valence_spin_splitting_coefficient_α_eV_Å": 0.43, "conduction_split_off_energy_eV": 0.16, "conduction_spin_splitting_meV": 0, "conduction_spin_splitting_coefficient_α_eV_Å": "under 0.05"}, "measured": ["Measured on RbGeBr3 (perovskite): band gap 2.74 eV."], "structure": {"cell": {"a": 7.724, "c": 9.771}, "sites": [["Rb", "3a", 0, 0, 0], ["Ge", "3a", 0, 0, 0.4864], ["Br", "9b", 0.1628, 0.8372, 0.3494]], "relaxed_in": "r²SCAN+rVV10", "starting_structure": "a calculated one from the Materials Cloud three-dimensional crystals database, as copied in the data set Massive Atomic Diversity"}, "ground_state": {"method": "r²SCAN+rVV10", "program": "dft", "energy_above_hull_meV_per_atom": 20, "magnetic_order": "none"}, "notes_on_the_results": {"notes": ["Without the coupling, the conduction edge at the zone-boundary point k = (0, 0, 1.5) has three levels within 110 meV. With it, the second pair of levels there lies 164 meV higher than the first, and the third 220 meV higher. That fits one threefold level which the crystal field has split, with a split-off energy of 164 meV, though the levels' orbitals weren't examined.", "Without the coupling, the valence edge isn't a threefold level that lies clear of the other bands, so it gets no split-off energy.", "Spins at the valence edge: the band's two branches lie 4.2 meV apart. The edge lies 0.006 Å⁻¹ from the zone-boundary point k = (0, 0, 1.5), where time reversal makes them meet, and under 1 meV higher than the band there. Near that point they part by 2αk, with a linear coefficient α of 0.43 eV Å across [0 0 1] and next to nothing along it. The spins circle round the point at right angles to k, in Rashba's pattern. Their component along any one axis makes up at most 50% of their squared length, with each direction of k weighted by its splitting squared. Rashba's pattern makes up 100% of the spins' squared length, with the same weights.", "Spins at the conduction edge: the band's two branches lie within 1 meV of each other. Near the zone-boundary point k = (0, 0, 1.5) they have no splitting that is linear in k, or one with a coefficient under 0.05 eV Å. The fit gives about 0.020, which is too small to be resolved here.", "The remaining notes are on the crystal's structure and ground state.", "The crystal lies 20 meV per atom above another structure of this formula, one built by analogy with a form of RbGeI₃, in space group P2_12_12_1.", "Another structure of this formula, a measured one (COD 1541040) in space group Pna2_1, lies 16 meV per atom below the crystal.", "At its size, the gap in r²SCAN+rVV10 is typically 20 to 40% too narrow, by our tests, and can be under half the real one."]}, "run_times": {"this_property": ["r²SCAN single point, 2 runs (5 atoms): 6 s (54 k-points) and 14 s (256 k-points) on 4 vCPUs.", "r²SCAN single point with band energies, 2 runs (5 atoms, 128 k-points): 7 s (bands at 3 k-points) and 15 s (bands at 100 k-points) on 4 vCPUs (AMD EPYC).", "r²SCAN+SOC single point with band energies (5 atoms, 108 k-points, with a search for the band edges over many further k-points): 12 s on 16 vCPUs (AMD EPYC).", "Together these used 6.0 vCPU-minutes."]}}